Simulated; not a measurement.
{"formula": "La4In3Sn", "space_group": "Pmm2", "property": "electric field gradients and quadrupole couplings", "method": {"name": "r²SCAN", "program": "dft", "known_error": "In our tests on 74 crystals, none a known magnet or with a U, 83 quadrupole couplings lay typically 10% from the measured ones, but small ones can be far off, and in four salts with nearly degenerate d orbitals Fe's Mössbauer splittings were mostly 1.6 to 3 times too large."}, "notes": ["The gradients are for atoms at rest. Vzz is the tensor's principal value of largest size. A coupling is the size of eQVzz/h, for the isotope's tabulated quadrupole moment Q (Stone, IAEA, INDC(NDS)-0833, 2021). A site's number counts its element's sites in the structure's order.", "Spin–orbit coupling is left out, which can move the gradients at and beside In and Sn. In our tests it moved some heavy elements' by next to nothing, and Bi's in Bi₂Se₃ by over half.", "The gradients are those of the magnetic state, whose order, uneven filling of the orbitals or slight distortion can give a site a gradient or an asymmetry that the structure's symmetry forbids. Where it makes a site's atoms differ, the largest is given. An NQR line leaves out the hyperfine field of that order, which would split it."], "caution": "Some of these results are doubtful; see the notes after them.", "structure": {"cell": {"a": 4.537, "b": 4.817, "c": 12.086}, "sites": [["La", "1a", 0, 0, 0], ["La", "1b", 0, 0.5, 0.4996], ["La", "1c", 0.5, 0, 0.2769], ["La", "1d", 0.5, 0.5, 0.7773], ["In", "1a", 0, 0, 0.7168], ["In", "1b", 0, 0.5, 0.2169], ["In", "1c", 0.5, 0, 0.5613], ["Sn", "1d", 0.5, 0.5, 0.0598]], "relaxed_in": "r²SCAN", "starting_structure": "a guess, made by putting other elements into another crystal's structure, and relaxing or resizing it with learned potentials"}, "values": {"sites": {"La1": {"Vzz_1e21_V_per_m2": 1.05, "asymmetry": 0.75, "isotope": "139La", "quadrupole_coupling_size_MHz": 5.22, "highest_NQR_line_MHz": 1.05}, "La2": {"Vzz_1e21_V_per_m2": -3.94, "asymmetry": 0.25, "isotope": "139La", "quadrupole_coupling_size_MHz": 19.6, "highest_NQR_line_MHz": 4.17}, "La3": {"Vzz_1e21_V_per_m2": -3.52, "asymmetry": 0.65, "isotope": "139La", "quadrupole_coupling_size_MHz": 17.6, "highest_NQR_line_MHz": 3.6}, "La4": {"Vzz_1e21_V_per_m2": -3.76, "asymmetry": 0.41, "isotope": "139La", "quadrupole_coupling_size_MHz": 18.7, "highest_NQR_line_MHz": 3.94}, "In1": {"Vzz_1e21_V_per_m2": 6.35, "asymmetry": 0.91, "Vzz_axis": "along a", "isotope": "115In", "quadrupole_coupling_size_MHz": 119, "highest_NQR_line_MHz": 18.4}, "In2": {"Vzz_1e21_V_per_m2": -11.6, "asymmetry": 0.69, "Vzz_axis": "along b", "isotope": "115In", "quadrupole_coupling_size_MHz": 216, "highest_NQR_line_MHz": 34.5}, "In3": {"Vzz_1e21_V_per_m2": 6.53, "asymmetry": 0.94, "Vzz_axis": "along a", "isotope": "115In", "quadrupole_coupling_size_MHz": 122, "highest_NQR_line_MHz": 18.8}, "Sn": {"Vzz_1e21_V_per_m2": -10.0, "asymmetry": 0.55}}}, "ground_state": {"method": "r²SCAN", "program": "dft", "energy_above_hull_meV_per_atom": 16, "magnetic_order": "ferromagnetic", "kind_of_order_is_decided_in_this_method": false}, "notes_on_the_results": {"notes": ["By Löwdin's projections, In1's p orbital along the axis of Vzz holds 0.71 electrons, and the two across it 0.87 each on average; In2's p orbital along the axis of Vzz holds 0.92 electrons, and the two across it 0.72 each on average; In3's p orbital along the axis of Vzz holds 0.71 electrons, and the two across it 0.87 each on average. These counts move charge from anions to cations, so they compare only between sites with like neighbours, and to about 0.03 electron. In our tests such counts followed large changes of a gradient, but not always those of about 10%.", "At La1, La2, La3, La4 and Sn, a coarser mesh of k-points may change the gradient by up to a quarter, or by 0.04 × 10²¹ V/m² where it is small.", "Where the asymmetry is near 1, Vzz's sign and axis say little.", "The remaining notes are on the crystal's structure and ground state.", "The magnetic order is undecided, since the lowest states are too close to rank with confidence. DFT often gives a metal weak moments that the real one lacks, so this one's may not be real."]}, "run_times": {"this_property": ["r²SCAN single point with electric field gradients, 2 runs (8 atoms, spin-polarised): 95 s (720 k-points) and 2.8 min (1,540 k-points) on 16 vCPUs (AMD EPYC).", "r²SCAN single point (8 atoms, 320 k-points, spin-polarised): 65 s on 16 vCPUs (AMD EPYC).", "Together these used 88 vCPU-minutes."]}}